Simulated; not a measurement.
{"formula": "Ce2SnAt2", "space_group": "R-3m", "property": "relaxed structure and formation energy", "method": {"name": "r²SCAN+rVV10", "program": "our DFT code", "known_error": "On layered crystals in our tests, it missed measured formation enthalpies by 0.08 eV per atom and volumes by 1.9% on average."}, "notes": ["The values with spin–orbit coupling rest on a further run, with no atom moved and the spins started along c. All the others leave it out. In our tests on six compounds, our DFT code and VASP differed by 0.01 eV per atom on average in the coupling's effect on the formation energy.", "The hull is built from a list of measured and predicted phases of these elements, in the same method. Most of those were relaxed by a learned potential and then loosely by DFT, which in a few left the potential's cell as it was.", "Our list of phases has no other structure of this formula, so none was compared.", "Nearly all the compounds of At from which the hull is built are copies of like elements' compounds, so a missing competing phase is likelier than usual.", "r²SCAN leaves the 4f electron of trivalent Ce at the Fermi level, which can make an insulator a metal. A partly filled 4f shell has several states in r²SCAN, and a calculation can end in one that is up to 0.1 eV per atom above the lowest. Spin–orbit coupling, left out unless a result names it, is strong in At. In our r²SCAN tests it raised four astatides' formation energies by 0.2 eV per At atom, lowered KAtF₄'s by as much, and narrowed the astatides' gaps by up to 0.9 eV.", "Astatine has no stable isotope, so this crystal is radioactive.", "Its gap is called direct or indirect in the zone of the magnetic cell, which is twice as large as the crystal's primitive cell and folds its bands.", "Beside the open 4f shell of trivalent Ce, Eu or Yb, the gap in r²SCAN+rVV10 usually opens at the 4f levels, and was 4 to 8 times too narrow in our tests on five oxides.", "With spin–orbit coupling a gap in r²SCAN+rVV10 is usually too narrow, so it needn't be nearer the real one than the gap without.", "r²SCAN+rVV10 can choose the wrong magnetic order, or give one to a crystal that really has none.", "The moment on Ce is the spin alone, without the orbital moment, which opposes the spin and is usually larger."], "caution": "Some of these results are doubtful; see the notes after them.", "structure": {"cell": {"a": 4.593, "c": 33.262}, "sites": [["Ce", "6c", 0, 0, 0.3867], ["Sn", "3a", 0, 0, 0], ["At", "6c", 0, 0, 0.2175]], "relaxed_in": "r²SCAN+rVV10", "before_relaxation": {"source": "a guess, made by putting other elements into another crystal's structure, with its cell estimated from like compounds, by learned potentials and a fit to DFT's volumes", "space_group": "R-3m", "cell": {"a": 4.652, "c": 35.048}, "sites": [["Ce", "6c", 0, 0, 0.3862], ["Sn", "3a", 0, 0, 0], ["At", "6c", 0, 0, 0.2238]]}}, "values": {"formation_energy_eV_per_atom": -1.145, "energy_above_hull_meV_per_atom": 0, "band_gap_eV": 0.45, "gap_is_direct": true, "least_direct_gap_eV": 0.45, "density_g_per_cm3": 6.71, "volume_Å3_per_atom": 40.52, "magnetic_order": "antiferromagnetic", "kind_of_order_is_decided_in_this_method": false, "net_moment_μB_per_formula_unit": 0.0, "formation_energy_with_spin_orbit_eV_per_atom": -1.066, "band_gap_with_spin_orbit_eV": 0.33, "dimensions_of_bonding": 2, "is_polar": false, "nearest_neighbours_Å": {"Ce–Sn": 3.19, "Ce–At": 3.37}, "neighbours": {"Ce": "3 Sn at 3.19 Å and 3 At at 3.37 Å", "Sn": "6 Ce at 3.19 Å [octahedron]", "At": "3 Ce at 3.37 Å"}, "lowest_mixture_of_other_formulas": [{"formula": "Ce2At5", "space_group": "P2_1/m", "share_of_atoms": 0.56, "formation_energy_eV_per_atom": -1.343, "structure_is_by_analogy": true}, {"formula": "Ce4Sn3", "space_group": "I-43d", "share_of_atoms": 0.28, "formation_energy_eV_per_atom": -0.782, "structure_is_by_analogy": true}, {"formula": "CeSn", "space_group": "Cmcm", "share_of_atoms": 0.16, "formation_energy_eV_per_atom": -0.789, "structure_is_by_analogy": true}], "energy_above_that_mixture_meV_per_atom": -48}, "notes_on_the_results": {"notes": ["One compound that might be among its lowest competing phases, Ce₁₁Sn₁₀ (structure by analogy, space group I4/mmm, with 42 atoms in its primitive cell), went uncalculated, so the energy above the hull may be too low.", "DFT reaches this structure both by itself and after a learned potential has taken the relaxation's first steps. No distortion of lower symmetry was looked for, except any that an order of spins or orbitals brings, so the crystal may be unstable against one.", "The strongest bonds, judged by their lengths, form layers, and the shortest contact between those is At–At at 4.30 Å.", "The formation energy is relative to fcc Ce, grey Sn and solid At₂ (a calculated form, as the solid has never been made).", "The magnetic order is undecided, since the states that were compared may fill their orbitals differently.", "Spin–orbit coupling changes the gap by at most a third, and on average narrows the direct gaps by under a third of the least one, so the bands are taken not to be inverted by it.", "A run with spin–orbit coupling can settle in several states, so it was started both afresh and from the saved density of a run without the coupling. The start from the density gives the values with the coupling, since it ended 156 meV per Ce atom below the fresh start, which had no gap, or one under 0.05 eV. These starts can't rule out a still lower state. Each run that read the density was on our DFT code, and its time includes a repeat of the run that saved it."]}, "run_times": {"relaxation_and_ground_state": ["The learned potential PET-MAD, first guess at the structure, which DFT may not use (5 atoms): 10 s on 4 vCPUs (AMD EPYC).", "Our DFT code, r²SCAN+rVV10 single point, 6 runs (5 atoms): from 50 s (200 k-points, light settings) to 3.4 min (200 k-points, spin-polarised, light settings) on 4 vCPUs (Intel Xeon), summing to 11 min.", "Our DFT code, r²SCAN+rVV10 single point, 6 runs (10 atoms, 100 k-points, spin-polarised, light settings): 30 s to 1.7 min each on 16 vCPUs, summing to 5.5 min.", "Our DFT code, r²SCAN+rVV10 relaxation (5 atoms, 100 k-points, spin-polarised, 25 steps): 11 min on 4 vCPUs (Intel Xeon).", "Our DFT code, r²SCAN+rVV10 relaxation, 4 runs (spin-polarised): from 1.9 min (5 atoms, 100 k-points, 8 steps) to 9.5 min (10 atoms, 48 k-points, 8 steps) on 16 vCPUs (Intel Xeon), summing to 22 min.", "Our DFT code, r²SCAN+rVV10 relaxation, with its SCF unconverged (10 atoms, 48 k-points, spin-polarised): 2.2 min on 16 vCPUs (Intel Xeon).", "Our DFT code, r²SCAN+rVV10 single point with band energies, 5 runs (10 atoms, spin-polarised): from 75 s (96 k-points, bands at 125 k-points) to 6.8 min (36 k-points, bands at 10 k-points) on 16 vCPUs, summing to 14 min.", "Our DFT code, r²SCAN+rVV10+SOC single point with band energies (10 atoms, 36 k-points, bands at 10 k-points): 13 min on 16 vCPUs (Intel Xeon).", "Our DFT code, r²SCAN+rVV10+SOC single point with band energies, 2 runs (10 atoms, 36 k-points): 43 min (bands at 10 k-points) and 65 min (with a search for the band edges over many further k-points) on 4 vCPUs (Intel Xeon).", "Together these used 24 vCPU-hours."]}}